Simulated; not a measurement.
{"formula": "RbNa2BO3", "space_group": "Pmmn", "property": "large polarons", "method": {"name": "r²SCAN, by Fröhlich's model and Feynman's solution of it, from the band masses, the Born charges and the vibrations at Γ", "program": "dft", "known_error": "In our tests on six simple semiconductors and halides, the electrons' coupling lay within 20% of the value that follows from measurements in five (listed by Devreese, arXiv:cond-mat/0004497) and was half of it in CuCl (whose measured phonon we took from memory), and holes, edges of d or f bands and compounds of Pb, Bi or Po weren't tested."}, "notes": ["Masses are in electron masses, at the polar phonons' energy from each band edge, and α is the Fröhlich coupling. The model leaves out short-range forces, which can trap a carrier whatever its α.", "Here k is in the reciprocal vectors of the cell that is given.", "The remaining notes are on the crystal's structure and ground state.", "The gap in r²SCAN is typically 20 to 30% too narrow, by our tests."], "caution": "Some of these results are doubtful; see the notes after them.", "structure": {"origin_choice": 2, "cell": {"a": 5.668, "b": 6.084, "c": 5.526}, "sites": [["Rb", "2a", 0.25, 0.25, 0.1104], ["Na", "4e", 0.25, 0.5187, 0.6343], ["B", "2b", 0.25, 0.75, 0.2133], ["O", "2b", 0.25, 0.75, 0.9639], ["O", "4f", 0.5398, 0.25, 0.655]], "relaxed_in": "r²SCAN", "starting_structure": "a measured one from the Crystallography Open Database"}, "values": {"electron_frohlich_coupling": 3.02, "electron_polaron_binding_meV": 146, "electron_polaron_mass_m_e": 0.88, "hole_frohlich_coupling": 7.6, "hole_polaron_binding_meV": null, "hole_polaron_mass_m_e": null, "mean_longitudinal_polar_phonon_meV": 46}, "ground_state": {"method": "r²SCAN", "program": "dft", "energy_above_hull_meV_per_atom": 0, "magnetic_order": "none"}, "notes_on_the_results": {"notes": ["ε∞ is 2.50 and ε₀ is 6.45, and 1/ε∞ − 1/ε₀, as a mean over directions, is 0.245. The longitudinal polar modes that screen most lie between 16 and 156 meV. One mean stands for them only roughly.", "Electrons, at Γ: the conductivity mass is 0.46, and α uses ⟨√m⟩² = 0.46. Summed over the polar modes, α is 3.02, and with a mean phonon of 46 meV the length √(ħ/2mω) is 13.3 Å. The polaron is bound by 146 meV, and its mass is 0.88.", "Holes, at the zone-boundary point k = (0, 0, 0.5): the conductivity mass is 2.5, and α uses ⟨√m⟩² = 2.9. Summed over the polar modes, α is 7.60, and with a mean phonon of 45 meV the length √(ħ/2mω) is 5.4 Å. The polaron is bound by 407 meV, and its mass is 150. With the band's anisotropy, the coupling is taken to add to the polaron's mass as α = 8.91 would in a round band. By direction and band, the masses run from about 1.5 to 10 or more, so one mass stands for them only roughly. The polaron's binding and mass count as no value, since so strongly coupled a carrier may well trap itself and hop, which a large polaron's model doesn't describe."]}, "run_times": {"this_property": ["r²SCAN DFPT Γ-point phonons, permittivity and Born charges with their ground state (14 atoms, 54 k-points, further k-points of its own for the field's response): 25 s on 16 vCPUs (AMD EPYC).", "r²SCAN single point with band energies, 2 runs (14 atoms, 54 k-points, bands at 56 k-points): 13 s each on 4 vCPUs (AMD EPYC).", "Together these used 8.4 vCPU-minutes."]}}